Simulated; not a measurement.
{"formula": "AuAlSe2", "space_group": "P4_2/m", "property": "Seebeck coefficient against doping and temperature", "of": {"carriers": "holes"}, "method": {"name": "Boltzmann equation at a constant relaxation time, on HSE06's bands with spin–orbit coupling, as our own script fitted them to its levels and r²SCAN's", "program": "The DFT code and BoltzTraP2 26.3.1", "known_error": "In our only tests with gaps over 1 eV in r²SCAN, on three oxides and TiCoSb, whose gaps reach 2.2 eV, it fell short of all 14 measured coefficients, typically by a third."}, "notes": ["BoltzTraP2 interpolated the bands from 384 k-points that symmetry leaves distinct, and misses further points near the edges by about 1 meV.", "Each mass is that of one parabolic band with as many holes and the same conductivity or Seebeck coefficient.", "The values without an axis are for grains of all orientations side by side.", "While one sign of carrier conducts, the coefficient depends on how the relaxation time changes with energy, and not on its length. The second set of values has scattering in proportion to the density of states, which in doped crystals missed measurements by more, nearly always falling short, and sometimes had the wrong sign.", "The highest power factor is sought among the dopings of 10¹⁷ to 10²¹ per cm³ that give the coefficient the carriers' own sign, and leave the Fermi level within 0.5 eV of the gap.", "Doping only moves the Fermi level in the static crystal's bands, which is crude at 10²¹ per cm³. Phonon drag and polarons are left out, and whether the crystal can be so doped or so heated isn't calculated.", "The remaining notes are on the crystal's structure and ground state.", "The gap in r²SCAN+rVV10 is typically 20 to 30% too narrow, by our tests.", "With spin–orbit coupling a gap in r²SCAN+rVV10 is usually too narrow, so it needn't be nearer the real one than the gap without."], "caution": "The crystal's structure or ground state is in some doubt; see the notes after the results.", "structure": {"cell": {"a": 5.921, "c": 6.271}, "sites": [["Au", "2c", 0, 0.5, 0], ["Al", "2e", 0, 0, 0.25], ["Se", "4j", 0.2571, 0.18, 0]], "relaxed_in": "r²SCAN+rVV10", "starting_structure": "a calculated one from the Open Quantum Materials Database"}, "values": {"net_doping_per_cm3": [1e+18, 1e+19, 1e+20, 1e+21], "seebeck_coefficient_microvolt_per_K": {"300 K": [511, 315, 137, 34], "600 K": [603, 405, 215, 68], "900 K": [661, 463, 269, 103]}, "seebeck_coefficient_with_scattering_by_density_of_states_microvolt_per_K": {"300 K": [456, 262, 92, -13], "600 K": [542, 345, 155, 0], "900 K": [594, 396, 202, 27]}, "seebeck_coefficient_by_axis_microvolt_per_K": {"a": {"300 K": [516, 320, 143, 34], "600 K": [610, 412, 221, 67], "900 K": [666, 468, 274, 105]}, "c": {"300 K": [506, 310, 132, 34], "600 K": [597, 399, 209, 69], "900 K": [656, 458, 265, 102]}}, "conductivity_over_relaxation_time_1e18_per_ohm_m_s": {"300 K": [0.043, 0.43, 4.0, 26], "600 K": [0.037, 0.36, 3.5, 23], "900 K": [0.029, 0.29, 2.7, 19]}, "conductivity_over_relaxation_time_by_axis_1e18_per_ohm_m_s": {"a": {"300 K": [0.028, 0.28, 2.8, 20], "600 K": [0.025, 0.25, 2.5, 17], "900 K": [0.021, 0.2, 2.0, 14]}, "c": {"300 K": [0.072, 0.71, 6.6, 38], "600 K": [0.059, 0.58, 5.5, 34], "900 K": [0.045, 0.45, 4.2, 28]}}, "fermi_level_below_the_valence_band_top_eV": {"300 K": [-0.09, -0.03, 0.05, 0.25], "600 K": [-0.24, -0.12, 0.01, 0.22], "900 K": [-0.42, -0.24, -0.05, 0.18]}, "conductivity_mass_in_electron_masses": {"300 K": [0.66, 0.66, 0.7, 1.1], "600 K": [0.77, 0.77, 0.81, 1.2], "900 K": [0.98, 0.99, 1.0, 1.5]}, "seebeck_mass_in_electron_masses": {"300 K": [1.1, 1.1, 1.2, 1.1], "600 K": [1.2, 1.2, 1.2, 1.2], "900 K": [1.2, 1.2, 1.2, 1.2]}, "highest_power_factor_over_relaxation_time_1e10_W_per_m_K2_s": {"300 K": 7.6, "600 K": 18, "900 K": 25}, "doping_at_that_power_factor_per_cm3": {"300 K": 1e+20, "600 K": 2e+20, "900 K": 4e+20}, "seebeck_coefficient_at_that_power_factor_microvolt_per_K": {"300 K": 139, "600 K": 156, "900 K": 171}, "gap_of_these_bands_eV": 3.31}, "ground_state": {"method": "r²SCAN+rVV10", "program": "dft", "energy_above_hull_meV_per_atom": 66, "magnetic_order": "none"}, "notes_on_the_results": {"notes": ["The bands are r²SCAN's, corrected by a fit to HSE06's own levels at 48 k-points. Near the edges the fit misses a point that is left out of it by about 8 meV, on average.", "The bands have a gap of 3.31 eV, against a gap of 2.79 eV in r²SCAN with spin–orbit coupling.", "Within 0.3 eV of their top, the valence bands have maxima at R (2 valleys). Near the conduction band's bottom the fit misses one of HSE06's own levels by 39 meV. Valleys with a barrier of under 15 meV between them count as one.", "The remaining notes are on the crystal's structure and ground state.", "Another structure of this formula, one built by analogy with a form of AuAlTe₂, in space group Ibam, lies 65 meV per atom below the crystal."]}, "run_times": {"this_property": ["r²SCAN single point, 2 runs (8 atoms): 6 s (48 k-points) and 10 s (200 k-points) on 4 vCPUs (AMD EPYC).", "r²SCAN single point with band energies, 5 runs (8 atoms, 48 k-points): from 8 s (bands at 25 k-points) to 13 s (bands at 63 k-points) on 4 vCPUs (AMD EPYC), summing to 48 s.", "r²SCAN+SOC single point with band energies, 5 runs (8 atoms, 48 k-points): from 18 s (bands at 35 k-points) to 37 s (bands at 109 k-points) on 16 vCPUs (Intel Xeon), summing to 2.6 min.", "r²SCAN+SOC single point with band energies, 2 runs (8 atoms, 48 k-points): 29 s (bands at 6 k-points) and 37 s (bands at 8 k-points) on 4 vCPUs (Intel Xeon).", "Gaussian-process model of a hybrid's correction to the bands, 4 runs: 1 to 2 s each on 4 vCPUs (AMD EPYC), summing to 7 s.", "HSE06+SOC single point with band energies, 3 runs (8 atoms, 3×3×3 k-mesh, light settings): from 51 s (bands at 12 k-points) to 2.3 min (bands at 18 k-points) on 16 vCPUs, summing to 4.7 min.", "BoltzTraP2, band interpolation and Boltzmann transport (8 atoms, 11 bands, 384 irreducible k-points): 5 s on 4 vCPUs (AMD EPYC).", "BoltzTraP2, band interpolation and search for valleys (8 atoms, 11 bands, 384 irreducible k-points): 3 s on 4 vCPUs (AMD EPYC).", "Together these used 2.1 vCPU-hours."]}}